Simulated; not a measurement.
{"series": "Zn adatoms on Si(100), with different endings", "what_changes": "the surface's ending", "about": "These values are gathered from the members' own records, and the series may have further members that aren't given here. A pair of members is compared in the methods that have both. The methods disagree on it if two put it in opposite orders, each by more than any stated margin, and it's otherwise too close to tell if one is within that margin. Signs are counted likewise. A percentage is null where the mean size is within the margin. Agreement between methods doesn't show that they're right.", "quantities": [{"quantity": "barrier for hopping, in the easiest direction, in eV", "methods_and_checks": ["Plane-wave PAW in the DFT code. Sites and paths were searched on a learned potential that was corrected to each member's first method, and were converged in every semilocal one, while any hybrid's values are single points. A barrier for hopping is the highest saddle on the lowest route that was found from the adatom's lowest site to a copy of it, less that site's energy. On flat faces, mostly of metals, r²SCAN+rVV10's barriers have a median error of 26% against 87 measurements, which misses our mark of 20%. Only 9 of them weren't on metals."], "members": [{"member": "Si(100)-(2×1), with one Cl on each dimer atom", "note": "Its own record lists a doubt.", "r²SCAN+rVV10": 0.587, "rev-vdW-DF2": 0.419, "PBEsol": 0.644, "HSE06": 0.416}, {"member": "Si(100)-(2×1), with one H on each dimer atom", "note": "Its own record lists a doubt, and the adatom is only metastable on the surface. The search's lowest site opens no bond of the surface's caps. A separate start, with the atom inside one of the surface's bonds to H, ended with one Si–H bond open, 0.26 eV lower in r²SCAN+rVV10. So any barriers are those of a metastable adatom, and the barrier to that reaction wasn't calculated. Any adsorption energy in this series is that of the opened structure.", "r²SCAN+rVV10": 0.191, "rev-vdW-DF2": 0.06, "PBEsol": 0.299}, {"member": "Si(100)-(2×1), with one OH and one H on each dimer, and every OH on the same side of the row", "note": "Its own record lists a doubt, and the adatom is only metastable on the surface. The search's lowest site opens no bond of the surface's caps. A separate start, with the atom inside one of the surface's bonds to H, ended with one O–H bond open, 0.69 eV lower in r²SCAN+rVV10. So any barriers are those of a metastable adatom, and the barrier to that reaction wasn't calculated. Any adsorption energy in this series is that of the opened structure.", "r²SCAN+rVV10": 0.221, "PBEsol": 0.194}, {"member": "bare Si(100), with buckled dimers (p(2×2))", "note": "Its own record lists a doubt.", "r²SCAN+rVV10": 0.606, "rev-vdW-DF2": 0.537, "PBEsol": 0.446, "HSE06": 0.699}], "agreement": {"margin": 0.02, "all methods": {"on_each_member's_sign": {"agree": 4, "disagree": 0}, "on_each_pair's_order": {"agree": 4, "disagree": 2}}, "PBEsol against r²SCAN+rVV10": {"on_each_member's_sign": {"agree": 4, "disagree": 0}, "on_each_pair's_order": {"agree": 4, "disagree": 1, "too_close_to_tell": 1}, "mean_difference": -0.0055, "mean_absolute_difference_as_percent_of_the_mean_size": 21.9, "mean_absolute_difference_in_changes_between_members_as_percent_of_their_mean_size": 55.1}, "rev-vdW-DF2 against r²SCAN+rVV10": {"on_each_member's_sign": {"agree": 3, "disagree": 0}, "on_each_pair's_order": {"agree": 2, "disagree": 0, "too_close_to_tell": 1}, "mean_difference": -0.123, "mean_absolute_difference_as_percent_of_the_mean_size": 26.6, "mean_absolute_difference_in_changes_between_members_as_percent_of_their_mean_size": 23.9}, "HSE06 against r²SCAN+rVV10": {"on_each_member's_sign": {"agree": 2, "disagree": 0}, "on_each_pair's_order": {"agree": 0, "disagree": 0, "too_close_to_tell": 1}, "mean_difference": -0.039, "mean_absolute_difference_as_percent_of_the_mean_size": 22.1, "mean_absolute_difference_in_changes_between_members_as_percent_of_their_mean_size": null}}}, {"quantity": "adsorption energy, in eV", "methods_and_checks": ["Plane-wave PAW in the DFT code. Sites and paths were searched on a learned potential that was corrected to each member's first method, and were converged in every semilocal one, while any hybrid's values are single points. An adsorption energy is from the clean slab and the free atom, and is negative where the atom binds. Against 26 measured adsorption energies of metal atoms, nearly all on metals, r²SCAN+rVV10's median error is 26% (0.53 eV; always guessing the measured median gives 15%), and it binds too strongly in 21. That misses our mark of 10%."], "members": [{"member": "Si(100)-(2×1), with one Cl on each dimer atom", "note": "Its own record lists a doubt.", "r²SCAN+rVV10": -0.427, "rev-vdW-DF2": -0.184, "PBEsol": -0.529, "HSE06+D3(BJ)": -0.398}, {"member": "Si(100)-(2×1), with one H on each dimer atom", "note": "Its own record lists a doubt, and the adatom is only metastable on the surface. The search's lowest site opens no bond of the surface's caps. A separate start, with the atom inside one of the surface's bonds to H, ended with one Si–H bond open, 0.26 eV lower in r²SCAN+rVV10. So any barriers are those of a metastable adatom, and the barrier to that reaction wasn't calculated. Any adsorption energy in this series is that of the opened structure.", "r²SCAN+rVV10": -0.528, "rev-vdW-DF2": -0.178, "PBEsol": -0.436}, {"member": "Si(100)-(2×1), with one OH and one H on each dimer, and every OH on the same side of the row", "note": "Its own record lists a doubt, and the adatom is only metastable on the surface. The search's lowest site opens no bond of the surface's caps. A separate start, with the atom inside one of the surface's bonds to H, ended with one O–H bond open, 0.69 eV lower in r²SCAN+rVV10. So any barriers are those of a metastable adatom, and the barrier to that reaction wasn't calculated. Any adsorption energy in this series is that of the opened structure.", "r²SCAN+rVV10": -1.008, "rev-vdW-DF2": -0.533, "PBEsol": -0.74}, {"member": "bare Si(100), with buckled dimers (p(2×2))", "note": "Its own record lists a doubt.", "r²SCAN+rVV10": -1.509, "rev-vdW-DF2": -1.074, "PBEsol": -1.389, "HSE06+D3(BJ)": -1.306}], "agreement": {"margin": 0.02, "all methods": {"on_each_member's_sign": {"agree": 4, "disagree": 0}, "on_each_pair's_order": {"agree": 5, "disagree": 1}}, "rev-vdW-DF2 against r²SCAN+rVV10": {"on_each_member's_sign": {"agree": 4, "disagree": 0}, "on_each_pair's_order": {"agree": 5, "disagree": 0, "too_close_to_tell": 1}, "mean_difference": 0.376, "mean_absolute_difference_as_percent_of_the_mean_size": 43.3, "mean_absolute_difference_in_changes_between_members_as_percent_of_their_mean_size": 21.0}, "PBEsol against r²SCAN+rVV10": {"on_each_member's_sign": {"agree": 4, "disagree": 0}, "on_each_pair's_order": {"agree": 5, "disagree": 1}, "mean_difference": 0.0945, "mean_absolute_difference_as_percent_of_the_mean_size": 16.8, "mean_absolute_difference_in_changes_between_members_as_percent_of_their_mean_size": 30.5}, "HSE06+D3(BJ) against r²SCAN+rVV10": {"on_each_member's_sign": {"agree": 2, "disagree": 0}, "on_each_pair's_order": {"agree": 1, "disagree": 0}, "mean_difference": 0.116, "mean_absolute_difference_as_percent_of_the_mean_size": 12.0, "mean_absolute_difference_in_changes_between_members_as_percent_of_their_mean_size": 16.1}}}, {"quantity": "barrier for hopping, in any other direction, in eV", "methods_and_checks": ["Plane-wave PAW in the DFT code. Sites and paths were searched on a learned potential that was corrected to each member's first method, and were converged in every semilocal one, while any hybrid's values are single points. A barrier for hopping is the highest saddle on the lowest route that was found from the adatom's lowest site to a copy of it, less that site's energy. On flat faces, mostly of metals, r²SCAN+rVV10's barriers have a median error of 26% against 87 measurements, which misses our mark of 20%. Only 9 of them weren't on metals."], "members": [{"member": "Si(100)-(2×1), with one H on each dimer atom", "note": "Its own record lists a doubt, and the adatom is only metastable on the surface. The search's lowest site opens no bond of the surface's caps. A separate start, with the atom inside one of the surface's bonds to H, ended with one Si–H bond open, 0.26 eV lower in r²SCAN+rVV10. So any barriers are those of a metastable adatom, and the barrier to that reaction wasn't calculated. Any adsorption energy in this series is that of the opened structure.", "r²SCAN+rVV10": 0.197, "rev-vdW-DF2": 0.072, "PBEsol": 0.314}, {"member": "bare Si(100), with buckled dimers (p(2×2))", "note": "Its own record lists a doubt.", "PBEsol": 0.513}]}]}